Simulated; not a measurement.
{"formula": "C4H3ClO4", "space_group": "P2_1/c", "property": "effective masses", "method": {"name": "r²SCAN+rVV10 without spin–orbit coupling or phonons, as the bare bands' conductivity masses, averaged over each edge's carriers at 300 K", "program": "The DFT code and BoltzTraP2 26.3.1"}, "notes": ["A carrier's mass is the harmonic mean over directions.", "The distance to the next band is the least at one k-point, among the states within 0.1 eV of the edge.", "Coordinates of k are in the reciprocal axes of the conventional cell.", "The remaining notes are on the crystal's structure and ground state.", "In a crystal of molecules, the gap in r²SCAN+rVV10 was typically 35 to 45% narrower than by G₀W₀ in our tests."], "values": {"electron_mass_mₑ": 8.8, "electron_masses_by_direction_mₑ": {"at 2° from [101]": 5.5, "at 27° from a": 11, "along b": 14}, "electron_density_of_states_mass_mₑ": 9.0, "effective_density_of_conduction_states_at_300_K_per_cm3": 6.7e+20, "conduction_bottom_at": "near k = (0.34, 0.01, 0.25)", "distance_to_the_next_conduction_band_eV": 0.0, "hole_mass_mₑ": 9.4, "hole_masses_by_direction_mₑ": {"along b": 4.6, "at 18° from a": 13, "at 18° from the normal to the ab plane": 41}, "hole_density_of_states_mass_mₑ": 10, "effective_density_of_valence_states_at_300_K_per_cm3": 7.9e+20, "valence_top_at": "near k = (0.06, 0.44, −0.01)", "distance_to_the_next_valence_band_eV": 0.0}, "structure": {"cell": {"a": 7.571, "b": 4.903, "c": 15.285, "beta": 92.56}, "sites": [["C", "4e", 0.1302, 0.2155, 0.0662], ["C", "4e", 0.1312, 0.0427, 0.1336], ["C", "4e", 0.2933, 0.5389, 0.6881], ["C", "4e", 0.295, 0.1693, 0.5362], ["H", "4e", 0.0063, 0.2232, 0.534], ["H", "4e", 0.3874, 0.6143, 0.9637], ["H", "4e", 0.4576, 0.6648, 0.2059], ["O", "4e", 0.27, 0.5301, 0.9799], ["O", "4e", 0.3497, 0.7184, 0.1692], ["O", "4e", 0.3525, 0.1105, 0.2463], ["O", "4e", 0.4415, 0.2452, 0.0622], ["Cl", "4e", 0.0598, 0.0993, 0.8314]], "relaxed_in": "r²SCAN+rVV10", "starting_structure": "a measured one from the Crystallography Open Database"}, "ground_state": {"method": "r²SCAN+rVV10", "program": "dft", "energy_above_hull_meV_per_atom": 213, "magnetic_order": "none"}, "notes_on_the_results": {"notes": ["The remaining notes are on the crystal's structure and ground state.", "Its volume ends 6% smaller than in the measured structure from which it began. The calculation leaves out thermal and zero-point expansion."], "on_the_method": {"known_error": "We have no test on crystals of molecules or on bands as narrow as its electrons' and holes', whose masses depend strongly on the functional, and whose real carriers often hop as small polarons."}}, "run_times": {"this_property": ["r²SCAN+rVV10 single point with band energies, 6 runs (48 atoms, 18 k-points): from 10 s (bands at 2 k-points) to 80 s (bands at 240 k-points) on 16 vCPUs (Intel Xeon), summing to 4.7 min.", "BoltzTraP2, band interpolation and Boltzmann transport (48 atoms, 10 bands, 462 irreducible k-points): 5 s on 4 vCPUs (Intel Xeon).", "Together these used 76 vCPU-minutes."]}}